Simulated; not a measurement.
{"formula": "ZrAl8C7", "space_group": "R-3m", "property": "Raman spectrum", "method": {"name": "harmonic modes at Γ, from force constants by perturbation theory in r²SCAN", "program": "The DFT code, with our own scripts for the modes and their symmetries", "known_error": "In our tests on 8 metals, half of 23 measured Raman lines were met within 2.1%, but three were 13 to 15% off."}, "notes": ["Only a few kinds of bond are examined in naming a mode's motion, so it may also stretch others.", "The lines' areas aren't calculated.", "The k-points can move a metal's low modes far: in our tests a denser mesh raised one by half in one metal, and made a large imaginary one real in another."], "caution": "Some of these results are doubtful; see the notes after them.", "structure": {"cell": {"a": 3.343, "c": 57.826}, "sites": [["Zr", "3a", 0, 0, 0], ["Al", "6c", 0, 0, 0.1839], ["Al", "6c", 0, 0, 0.2544], ["Al", "6c", 0, 0, 0.3733], ["Al", "6c", 0, 0, 0.4438], ["C", "3b", 0, 0, 0.5], ["C", "6c", 0, 0, 0.217], ["C", "6c", 0, 0, 0.3095], ["C", "6c", 0, 0, 0.4066]], "relaxed_in": "r²SCAN", "starting_structure": "a calculated one from the Materials Cloud three-dimensional crystals database, as copied in the data set Massive Atomic Diversity"}, "values": {"lines_allowed_by_symmetry": 14, "strongest_line_cm-1": null, "strongest_line_percent_of_area": null, "strongest_line_efficiency_1e-9_per_cm_per_sr": null, "total_efficiency_1e-9_per_cm_per_sr": null, "lines": [{"frequency_cm-1": 104, "symmetry": "Eg", "kinetic_energy_and_motion": "Al 72%, C 28%"}, {"frequency_cm-1": 188, "symmetry": "A1g", "kinetic_energy_and_motion": "Al 83%, C 17%"}, {"frequency_cm-1": 218, "symmetry": "Eg", "kinetic_energy_and_motion": "Al 88%"}, {"frequency_cm-1": 267, "symmetry": "Eg", "kinetic_energy_and_motion": "Al 87%"}, {"frequency_cm-1": 290, "symmetry": "Eg", "kinetic_energy_and_motion": "Al 84%, C 16%"}, {"frequency_cm-1": 342, "symmetry": "A1g", "kinetic_energy_and_motion": "Al 91%"}, {"frequency_cm-1": 419, "symmetry": "A1g", "kinetic_energy_and_motion": "Al 80%, C 20%"}, {"frequency_cm-1": 505, "symmetry": "A1g", "kinetic_energy_and_motion": "Al 80%, C 20%"}, {"frequency_cm-1": 529, "symmetry": "Eg", "kinetic_energy_and_motion": "C 90%; stretches Al–C"}, {"frequency_cm-1": 603, "symmetry": "A1g", "kinetic_energy_and_motion": "C 74%, Al 26%"}, {"frequency_cm-1": 721, "symmetry": "Eg", "kinetic_energy_and_motion": "C 71%, Al 29%; stretches Al–C"}, {"frequency_cm-1": 734, "symmetry": "Eg", "kinetic_energy_and_motion": "C 71%, Al 29%; stretches Al–C"}, {"frequency_cm-1": 810, "symmetry": "A1g", "kinetic_energy_and_motion": "C 84%, Al 16%; stretches Al–C"}, {"frequency_cm-1": 877, "symmetry": "A1g", "kinetic_energy_and_motion": "C 76%, Al 24%; stretches Al–C"}], "optical_modes_by_where_symmetry_allows_them": {"Raman": "7A1g + 7Eg", "infrared": "8A2u + 8Eu"}}, "ground_state": {"method": "r²SCAN", "program": "dft", "energy_above_hull_meV_per_atom": 11, "magnetic_order": "none"}, "notes_on_the_results": {"notes": ["In r²SCAN the crystal has no gap, so any laser would be in resonance.", "A separate calculation of its harmonic spectrum, by frozen waves, found no imaginary mode at its own wavevectors.", "The remaining notes are on the crystal's structure and ground state.", "The ground state's bands, in r²SCAN, touch or overlap only slightly, and that functional can close a real gap."]}, "run_times": {"this_property": ["r²SCAN DFPT Γ-point phonons with their ground state (16 atoms, 529 k-points): 26 min on 16 vCPUs (AMD EPYC)."]}}